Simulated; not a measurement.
{"formula": "CrPt3", "space_group": "Pm-3m", "property": "relaxed structure and ground state", "method": {"name": "vdW-DF2", "program": "VASP 6.6.1", "in_general": "The crystal is relaxed with density functional theory in VASP, a plane-wave PAW code, using vdW-DF2, a nonlocal van der Waals functional, with spin. DFT starts from a learned potential's guess (PET-MAD or PET-OMat) where that lies near the starting structure, and from the starting structure too where the guess goes far. A few collinear magnetic orders are tried wherever a moment survives, and the relaxation keeps the starting symmetry unless such an order lowers it. All this is at 0 K, for perfectly ordered crystals, without zero-point energy, spin–orbit coupling or a Hubbard U. VASP gives the energies, forces and stresses, and our own optimiser moves the atoms and the cell, with the stress corrected for the finite cutoff.", "caveats": ["This functional's exchange is a GGA's, which makes a magnetic insulator's gap far too narrow, or closes it. In our test rev-vdW-DF2 gave NiCl₂ 1.0 eV, where HSE06 gave 4.2."]}, "notes": ["This functional's exchange is a GGA's, which makes a magnetic insulator's gap far too narrow, or closes it. In our test rev-vdW-DF2 gave NiCl₂ 1.0 eV, where HSE06 gave 4.2."], "caution": "Some of these results are doubtful; see the notes after them.", "values": {"volume_Å3_per_atom": 16.67, "density_g_per_cm3": 15.87, "formation_energy_eV_per_atom": -0.225, "band_gap_eV": 0.0, "magnetic_order": "antiferromagnetic", "net_spin_moment_μB_per_formula_unit": 0.0, "largest_atomic_spin_moment_μB": 3.13}, "structure": {"cell": {"a": 4.055}, "sites": [["Cr", "1a", 0, 0, 0], ["Pt", "3c", 0, 0.5, 0.5]], "relaxed_in": "vdW-DF2", "starting_structure": "a measured one from the Crystallography Open Database", "before_relaxation": {"space_group": "Pm-3m", "cell": {"a": 3.873}, "sites": [["Cr", "1a", 0, 0, 0], ["Pt", "3c", 0, 0.5, 0.5]]}}, "measured": ["Measured at an unlisted temperature: a = 3.873 Å (Bronger and Klemm, Zeitschrift für anorganische und allgemeine Chemie 319, 58, 1962; COD 1524103). The relaxed volume is 14.8% larger."], "notes_on_the_results": {"notes": ["Relaxed CrPt₃: space group Pm-3m, 4 atoms in the primitive cell, 16.67 Å³ per atom, 15.87 g/cm³", "Neighbours: Cr has 12 Pt at 2.87 Å [cuboctahedron]. Pt has 4 Cr at 2.87 Å and 8 Pt at 2.87 Å [cuboctahedron].", "Formation energy: −0.225 eV per atom, from antiferromagnetic bcc Cr (space group Im-3m) and fcc Pt (space group Fm-3m).", "Magnetism: antiferromagnetic, with no net moment. Spins are opposed in all of the Cr–Cr pairs at 4.06 Å and in none at 5.73 Å. The spins form alternating (111) layers, 2.3 Å apart. The moments within atomic spheres, whose radii are about 0.4 of each atom's shortest bond and so grow with it, are Cr ±3.13 μB.", "This is the lowest state found from six collinear starts. On the structure relaxed from parallel spins, rougher runs with fewer k-points give the states these energies in meV per Cr, by the share of Cr–Cr pairs that are opposed: 1/6 at 4.04 Å, −4.3; parallel, 0; this order (all at 4.04 Å), +25; 1/3 at 4.04 Å, +91. With each relaxed and with the full k-points, this state lies 23 meV per Cr below parallel spins. The order that is lowest in the list ends 22 meV per Cr above this one. The list leaves out further states, from +110 up.", "By our own fit to the orders' energies, the couplings compete. So a non-collinear order, which this search leaves out, is likely to be lower.", "Band gap (vdW-DF2): none, so it is a metal. The density of states at the Fermi level, averaged over about 0.1 eV, is 1.68 per eV per atom."]}, "run_times": {"this_calculation": ["VASP, vdW-DF2 single point, 9 runs: from 17 s (4 atoms, 500 k-points, light settings) to 2.4 min (8 atoms, 7×7×7 k-mesh, spin-polarised) on 16 vCPUs, summing to 8.7 min.", "VASP, vdW-DF2 single point, 2 runs (16 atoms, spin-polarised): 4.3 min (128 k-points, light settings) and 8.6 min (512 k-points) on 32 vCPUs (AMD EPYC).", "The learned potential PET-OMat, finite-difference Hessian to precondition DFT's relaxation, 6 runs: from 6 s (4 atoms) to 11 s (16 atoms) on 4 vCPUs (Intel Xeon), summing to 48 s.", "VASP, vdW-DF2 relaxation, 4 runs (spin-polarised, 3 steps): from 1.8 min (4 atoms, 500 k-points) to 4.8 min (8 atoms, 6×6×6 k-mesh) on 16 vCPUs, summing to 12 min.", "VASP, vdW-DF2 relaxation, 2 runs (16 atoms, spin-polarised, 4 steps): 10 min (72 k-points) and 36 min (512 k-points) on 32 vCPUs (AMD EPYC).", "VASP, vdW-DF2 single point with band energies (8 atoms, 7×7×7 k-mesh, bands at 47 k-points, spin-polarised): 2.0 min on 16 vCPUs (AMD EPYC).", "Together these used 38 vCPU-hours."]}}